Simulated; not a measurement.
{"formula": "Ta2CrMn", "space_group": "Fm-3m", "property": "Bader charges", "method": {"name": "r²SCAN, with Bader's analysis of the density", "program": "our DFT code", "known_error": "In our tests on over 100 crystals, our DFT code's and VASP's mean charges of an element differed by 0.01 e in the median, and by about 0.3 e at most, in perchlorates, where our DFT code's match a calculation with all the electrons."}, "notes": ["A Bader charge is not an oxidation state: in a salt it's usually smaller, and in an alloy it also counts how the atoms share the space.", "Our own script averages the atoms' charges, and gives any maximum of the density on a bond between two like atoms of a non-metal or metalloid to those atoms.", "Electrons between the atoms, as in an electride, count as an atom's unless the density has a maximum there.", "The values leave out spin–orbit coupling.", "The remaining notes are on the crystal's structure and ground state.", "r²SCAN puts the magnetic metals Cr, Fe and Co too low in energy beside many of their compounds, so one that has been made can seem unstable, most of all where that element is among its competing phases.", "r²SCAN can give a metal moments that are too large, or that the real one lacks, and can choose the wrong order."], "structure": {"cell": {"a": 6.134}, "sites": [["Ta", "8c", 0.25, 0.25, 0.25], ["Cr", "4a", 0, 0, 0], ["Mn", "4b", 0.5, 0.5, 0.5]], "relaxed_in": "r²SCAN", "starting_structure": "a calculated one from the Alexandria database"}, "values": {"mean_charges_e": {"Ta": 0.52, "Cr": -0.29, "Mn": -0.75}, "mean_basin_volumes_Å3": {"Ta": 15.3, "Cr": 13.0, "Mn": 14.1}}, "ground_state": {"method": "r²SCAN", "program": "our DFT code", "energy_above_hull_meV_per_atom": 49, "magnetic_order": "ferromagnetic"}, "run_times": {"this_property": ["Our DFT code, r²SCAN single point with Bader charges (4 atoms, 16×16×16 k-mesh, spin-polarised): 2.2 min on 4 vCPUs (Intel Xeon)."]}}